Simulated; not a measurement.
{"formula": "LaYCoCu", "space_group": "Amm2", "property": "electric field gradients and quadrupole couplings", "method": {"name": "r²SCAN", "program": "dft", "known_error": "In our tests on 74 crystals, none a known magnet or with a U, 83 quadrupole couplings lay typically 10% from the measured ones, but small ones can be far off, and in four salts with nearly degenerate d orbitals Fe's Mössbauer splittings were mostly 1.6 to 3 times too large."}, "notes": ["The gradients are for atoms at rest. Vzz is the tensor's principal value of largest size. A coupling is the size of eQVzz/h, for the isotope's tabulated quadrupole moment Q (Stone, IAEA, INDC(NDS)-0833, 2021).", "The gradients are those of the magnetic state, whose order, uneven filling of the orbitals or slight distortion can give a site a gradient or an asymmetry that the structure's symmetry forbids. Where it makes a site's atoms differ, the largest is given. An NQR line leaves out the hyperfine field of that order, which would split it.", "The remaining notes are on the crystal's structure and ground state.", "r²SCAN puts the magnetic metals Cr, Fe and Co too low in energy beside many of their compounds, so one that has been made can seem unstable, most of all where that element is among its competing phases.", "r²SCAN can give a metal moments that are too large, or that the real one lacks, and can choose the wrong order."], "caution": "Some of these results are doubtful; see the notes after them.", "values": {"sites": {"La": {"Vzz_1e21_V_per_m2": -4.85, "asymmetry": 0.1, "isotope": "139La", "quadrupole_coupling_size_MHz": 24.2, "highest_NQR_line_MHz": 5.17}, "Y": {"Vzz_1e21_V_per_m2": 0.48, "asymmetry": 0.88}, "Co": {"Vzz_1e21_V_per_m2": 3.51, "asymmetry": 0.12, "isotope": "59Co", "quadrupole_coupling_size_MHz": 35.7, "highest_NQR_line_MHz": 7.63}, "Cu": {"Vzz_1e21_V_per_m2": -7.31, "asymmetry": 0.2, "Vzz_axis": "along a", "isotope": "63Cu", "quadrupole_coupling_size_MHz": 38.9, "highest_NQR_line_MHz": 19.6}}}, "structure": {"cell": {"a": 4.461, "b": 3.806, "c": 10.642}, "sites": [["La", "2a", 0, 0, 0], ["Y", "2b", 0.5, 0, 0.2762], ["Co", "2b", 0.5, 0, 0.5752], ["Cu", "2a", 0, 0, 0.7101]], "relaxed_in": "r²SCAN", "starting_structure": "a calculated one from the Alexandria database"}, "ground_state": {"method": "r²SCAN", "program": "dft", "energy_above_hull_meV_per_atom": 100, "magnetic_order": "ferromagnetic"}, "notes_on_the_results": {"notes": ["By Löwdin's projections, Cu's d orbitals hold 9.69 electrons, and dxy + dx²−y² − (dxz + dyz)/2 − dz² is 0.00, with z along the axis of Vzz. These counts move charge from anions to cations, so they compare only between sites with like neighbours, and to about 0.03 electron. A positive imbalance makes Vzz more positive, but uneven p orbitals, which aren't counted, often outweigh it.", "At La, Y and Co, a coarser mesh of k-points may change the gradient by up to a quarter, or by 0.04 × 10²¹ V/m² where it is small.", "Where the asymmetry is near 1, Vzz's sign and axis say little."]}, "run_times": {"this_property": ["r²SCAN single point with electric field gradients, 4 runs (4 atoms, spin-polarised): from 99 s (4,374 k-points) to 6.2 min (11,232 k-points) on 16 vCPUs (AMD EPYC), summing to 16 min.", "r²SCAN single point, 2 runs (4 atoms, 2,560 k-points, spin-polarised): 91 s to 2.5 min each on 16 vCPUs (AMD EPYC).", "Together these used 5.4 vCPU-hours."]}}